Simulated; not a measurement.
{"formula": "Cs2W2O7", "space_group": "P2_1/c", "property": "electric field gradients and quadrupole couplings", "method": {"name": "r²SCAN", "program": "dft", "known_error": "In our tests on 74 crystals, 83 quadrupole couplings of various elements lay typically 10% from the measured ones, and within 25% four times in five, though small ones can be far off."}, "notes": ["The gradients are for atoms at rest. Vzz is the tensor's principal value of largest size. A coupling is the size of eQVzz/h, for the isotope's tabulated quadrupole moment Q (Stone, IAEA, INDC(NDS)-0833, 2021). A site's number counts its element's sites in the structure's order.", "Spin–orbit coupling is left out, which can move the gradients at and beside W. In our tests it moved some heavy elements' by next to nothing, and Bi's in Bi₂Se₃ by over half.", "We haven't compared a gradient at W with measurement, so the known error doesn't cover it.", "The remaining notes are on the crystal's structure and ground state.", "In a wide-gap oxide of Ti, V, Nb, Ta, Mo or W, the gap in r²SCAN is typically 0 to 15% below the measured edge of absorption, by our tests."], "caution": "Some of these results are doubtful; see the notes after them.", "structure": {"cell": {"a": 4.033, "b": 15.299, "c": 6.077, "beta": 90.42}, "sites": [["Cs", "4e", 0.485, 0.1734, 0.1813], ["W", "4e", 0.0661, 0.5563, 0.7836], ["O", "2a", 0, 0, 0], ["O", "4e", 0.009, 0.5712, 0.0874], ["O", "4e", 0.0049, 0.6663, 0.7037], ["O", "4e", 0.4942, 0.0494, 0.7235]], "relaxed_in": "r²SCAN", "starting_structure": "a guess, made by putting other elements into another crystal's structure, and relaxing or resizing it with learned potentials"}, "values": {"sites": {"Cs": {"Vzz_1e21_V_per_m2": 4.65, "asymmetry": 0.75, "isotope": "133Cs", "quadrupole_coupling_size_MHz": 0.386, "highest_NQR_line_MHz": 0.078}, "W": {"Vzz_1e21_V_per_m2": 25.5, "asymmetry": 0.35}, "O1": {"Vzz_1e21_V_per_m2": 6.41, "asymmetry": 0.26, "Vzz_axis": "at 14° to its shortest bond (to W)", "isotope": "17O", "quadrupole_coupling_size_MHz": 3.97, "highest_NQR_line_MHz": 1.18}, "O2": {"Vzz_1e21_V_per_m2": 2.34, "asymmetry": 0.47, "Vzz_axis": "at 30° to its shortest bond (to W)", "isotope": "17O", "quadrupole_coupling_size_MHz": 1.45, "highest_NQR_line_MHz": 0.418}, "O3": {"Vzz_1e21_V_per_m2": -2.3, "asymmetry": 0.94, "Vzz_axis": "at 34° to its shortest bond (to W)", "isotope": "17O", "quadrupole_coupling_size_MHz": 1.42, "highest_NQR_line_MHz": 0.38}, "O4": {"Vzz_1e21_V_per_m2": 2.95, "asymmetry": 0.42, "Vzz_axis": "along a (towards a neighbouring W)", "isotope": "17O", "quadrupole_coupling_size_MHz": 1.83, "highest_NQR_line_MHz": 0.531}}}, "ground_state": {"method": "r²SCAN", "program": "dft", "energy_above_hull_meV_per_atom": 12, "magnetic_order": "none"}, "notes_on_the_results": {"notes": ["By Löwdin's projections, O1's p orbital along the axis of Vzz holds 1.54 electrons, and the two across it 1.70 each on average; O2's p orbital along the axis of Vzz holds 1.60 electrons, and the two across it 1.65 each on average; O4's p orbital along the axis of Vzz holds 1.57 electrons, and the two across it 1.64 each on average. These counts move charge from anions to cations, so they compare only between sites with like neighbours, and to about 0.03 electron. In our tests an imbalance of under 0.2 electron followed the gradient poorly.", "Where the asymmetry is near 1, Vzz's sign and axis say little."]}, "run_times": {"this_property": ["r²SCAN single point with electric field gradients (22 atoms, 100 k-points): 5 s on 16 vCPUs (AMD EPYC).", "r²SCAN single point (22 atoms, 100 k-points): 19 s on 16 vCPUs (Intel Xeon).", "Together these used 6.4 vCPU-minutes."]}}